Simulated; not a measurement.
{"formula": "PHF4", "space_group": "P2_1/c", "property": "relaxed structure and formation energy", "method": {"name": "r²SCAN+rVV10", "program": "dft", "known_error": "On molecular and organic crystals with hydrogen in our tests, none with a Hubbard U, it put 14 formation energies 0.1 eV per atom below their measured enthalpies, and made volumes 5% too small, on average. Its competing phases and elements may have used any of our builds. Put on one zero, their energies agreed within 0.13 meV per atom in nine of ten, but about one magnetic run in fifty ended in another state."}, "notes": ["A learned potential took the relaxation's first steps, and DFT finished it. No distortion of lower symmetry was looked for, except any that an order of spins or orbitals brings, so the crystal may be unstable against one.", "The hull is built from a list of measured and predicted phases of these elements, in the same method. Most of those were relaxed by a learned potential and then loosely by DFT, which in a few left the potential's cell as it was.", "The cohesive energy is relative to free atoms, and not to free molecules.", "A label such as F1 counts that element's sites, in the structure's order.", "The formation energy is relative to black P (measured enthalpies usually start from red P or else from white P, which lies higher), H₂ molecules and F₂ molecules.", "Our list of phases has no other structure of this formula, so none was compared.", "In a crystal of molecules, the gap in r²SCAN+rVV10 was typically 35 to 45% narrower than by G₀W₀ in our tests."], "structure": {"cell": {"a": 4.447, "b": 7.814, "c": 9.224, "beta": 118.21}, "sites": [["P", "4e", 0.1872, 0.2138, 0.1779], ["H", "4e", 0.3373, 0.1082, 0.1104], ["F", "4e", 0.0557, 0.6399, 0.921], ["F", "4e", 0.1312, 0.5824, 0.383], ["F", "4e", 0.2457, 0.1972, 0.3565], ["F", "4e", 0.5113, 0.1584, 0.7405]], "relaxed_in": "r²SCAN+rVV10", "before_relaxation": {"source": "a calculated one from the Materials Project", "space_group": "P2_1/c", "cell": {"a": 4.453, "b": 7.803, "c": 9.43, "beta": 117.19}, "sites": [["P", "4e", 0.1833, 0.2157, 0.1729], ["H", "4e", 0.3431, 0.1117, 0.1105], ["F", "4e", 0.0615, 0.6411, 0.926], ["F", "4e", 0.1272, 0.5803, 0.3861], ["F", "4e", 0.231, 0.2002, 0.3456], ["F", "4e", 0.4984, 0.1518, 0.7336]]}}, "values": {"formation_energy_eV_per_atom": -2.282, "energy_above_hull_meV_per_atom": 24, "cohesive_energy_eV_per_atom": 3.85, "band_gap_eV": 8.22, "gap_is_direct": false, "least_direct_gap_eV": 8.24, "density_g_per_cm3": 2.54, "volume_Å3_per_atom": 11.77, "magnetic_order": "none", "dimensions_of_bonding": 0, "is_polar": false, "nearest_neighbours_Å": {"P–H": 1.38, "P–F": 1.54}, "neighbours": {"P": "1 H at 1.38 Å and 4 F (1 at 1.54, 1 at 1.55 and 2 at 1.62 Å)", "H": "1 P at 1.38 Å", "F1": "1 P at 1.54 Å", "F2": "1 P at 1.62 Å", "F3": "1 P at 1.55 Å", "F4": "1 P at 1.62 Å"}, "lowest_mixture_of_other_formulas": [{"formula": "PF5", "space_group": "P6_3/mmc", "share_of_atoms": 0.5, "formation_energy_eV_per_atom": -2.827, "structure_is_from": "the Materials Project"}, {"formula": "(PH4)(PF6)", "space_group": "P4/n", "share_of_atoms": 0.5, "formation_energy_eV_per_atom": -1.785, "structure_is_by_analogy": true}], "energy_above_that_mixture_meV_per_atom": 24}, "notes_on_the_results": {"notes": ["The strongest bonds, judged by their lengths, form separate PHF₄ groups, and the shortest contact between those is H–F at 2.34 Å. Between atoms other than H it is F–F at 2.80 Å.", "No moments survive from a start with parallel spins.", "The band gap is indirect, from the zone-boundary point k = (0.5, 0, 0) to a point near k = (0.35, 0, −0.08). At their nearest, the two edges' k-points lie 0.28 Å⁻¹ apart. The least direct gap lies at the zone-boundary point k = (0.5, 0, 0). Here k is in the reciprocal axes of the conventional cell."]}, "run_times": {"relaxation_and_ground_state": ["r²SCAN+rVV10 single point (24 atoms, 45 k-points, spin-polarised): 8 s on 16 vCPUs (AMD EPYC).", "r²SCAN+rVV10 relaxation, 2 runs (24 atoms): 11 s (144 k-points, 2 steps) and 40 s (45 k-points, 10 steps) on 16 vCPUs.", "r²SCAN+rVV10 single point with band energies, 3 runs (24 atoms, 45 k-points): from 4 s (bands at 11 k-points) to 8 s (bands at 90 k-points) on 16 vCPUs (AMD EPYC), summing to 18 s.", "Together these used 21 vCPU-minutes."]}}